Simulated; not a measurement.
{"material": "amorphous SiO₂/largely crystalline HfO₂ with an oxide layer of 75% Sn and 25% Ti", "family": "dipole layers between amorphous silica and largely crystalline hafnia", "design": {"dopant": "Ti", "codopant": "Sn", "share": 75}, "added_cations_1e14_per_cm2": {"Sn": 5.44, "Ti": 1.81}, "method": "Learned potentials made this structure. NEP89 quenched the two films, and PET-MAD relaxed them, and then, with every mass set to 25 u, melted the middle of the stack at 5000 K, held it at 3200 K for 4.5 ps, cooled it to 1400 K in 9 ps and then to 100 K, and relaxed it. r²SCAN at 500 eV (PAW, Γ point, dipole correction) then relaxed it for up to 12 steps, towards 0.12 eV/Å. Atoms tagged 0 stayed where the potentials put them, and those tagged 2 moved as one body. The undoped stacks' and crystalline oxides' values were calculated beforehand in the DFT code, with the same PAW files. A threshold shift is the vacuum step of a blank, which is the same stack with a layer of HfO₂, less this stack's.", "check_against_measurements": "This method missed its check: for six elements, differences between mean shifts were 0.32 V off, where 0.25 was allowed and predicting no change gives 0.44. That supports a large change's direction, and not its size. The other quantities are unchecked. No measured shift was compared for Sn. Measured with Ti alone, in other stacks: about +0.25 V for 1 nm of its oxide (Maeng et al., Applied Physics Letters 96, 082905, 2010).", "limits": "There is no silicon channel, gate metal or fixed charge, and the layer was put at the interface by hand. The potentials have no explicit long-range electrostatics. PET-MAD's energies favour large dipoles more than r²SCAN's do, so it probably exaggerates differences between layers. The slab's free faces can set its gap. The melt's height is fixed by an assumed volume for each oxide, which the added thickness mostly repeats.", "note": "This is one small glass. Its step scatters from glass to glass by 0.6 to 1.2 V, depending on the layer, so only the mean of many is a prediction. A state's shares are as the DFT code divides it among the atoms, and another division would give other shares.", "zero_of_the_shifts": "The blank only adds HfO₂ to HfO₂, which should shift nothing, yet its vacuum step lies 0.26 ± 0.05 V from that of the stack with no layer, for an unknown cause. So the zero of these shifts is unsure by about that much, and those from the blank were mostly more negative than the measured ones. This layer's mean shift is negative from the blank and positive from the stack with no layer, so the calculation doesn't show which way it moves a threshold.", "threshold_shift_of_all_cells_V": {"mean": -0.177, "standard_error": 0.064, "cells": 120, "mean_from_the_stack_with_no_layer": 0.059}, "r2SCAN": {"vacuum_step_hafnia_less_silica_eV": -0.861, "slab_gap_eV": 3.258, "highest_filled_state_shares": {"O": 0.95, "Si": 0.0, "Hf": 0.04, "Sn": 0.0, "Ti": 0.0}, "lowest_empty_state_shares": {"O": 0.31, "Si": 0.01, "Hf": 0.02, "Sn": 0.46, "Ti": 0.2}, "threshold_shift_V": -0.229, "largest_force_left_eV_per_angstrom": 0.053, "dopants": {"Sn": {"effective_coordination_number": 4.77, "oxygen_bond_angstrom": 2.047, "share_of_its_oxygens_on_Si": 0.15, "share_of_its_oxygens_on_Hf": 0.81}, "Ti": {"effective_coordination_number": 4.76, "oxygen_bond_angstrom": 1.906, "share_of_its_oxygens_on_Si": 0.27, "share_of_its_oxygens_on_Hf": 0.55}}, "Si_O_Si_bridges": 45, "oxygens_on_one_Si": 6, "O_O_bonds": 1}, "structure_from_the_learned_potentials": {"cell_angstrom": [10.5, 10.5, 29.0], "elements": "O O O Si O O Si Si O O O O O O Si O O Si Si O O O Si O O Si Si Si Si O O O Si Si O O O O O O O O O Si O Si O O O O O O Si Si Si O Si O Si O Si O O Si O Si Si O O O O O O O Hf Hf O O O Hf O O O Hf O Hf Hf O O O O Hf O Hf O O Hf O Hf O Hf O O Hf O Hf O O O O O O Hf O O O O Hf Hf Hf O O O O O Hf O Hf O O O Hf Hf Hf O O Hf O Hf O O O O O O Sn O O O O O Sn O O O Ti O O O Sn Sn Sn O Ti Sn O O O", "tags": "010101000100110001111001111100000010100001110011001100111000000011110011212111122111122221111111211112222122122221112211222111121211211221221121111111111111111111111111", "positions_angstrom": [[1.491, 1.993, 8.638], [2.091, 4.17, 9.983], [9.067, 2.102, 5.133], [4.534, 0.544, 13.904], [9.126, 8.83, 7.29], [3.369, 8.087, 12.65], [10.117, 4.784, 8.014], [3.852, 3.66, 6.302], [1.049, 8.034, 7.357], [2.713, 7.569, 10.057], [8.272, 7.332, 5.29], [5.706, 0.946, 7.86], [7.158, 2.234, 9.54], [0.607, 10.025, 8.823], [5.2, 6.271, 6.916], [8.322, 10.027, 5.095], [3.523, 3.583, 7.862], [0.759, 0.896, 9.634], [1.865, 4.352, 11.574], [0.289, 4.328, 11.952], [9.766, 1.122, 10.243], [2.605, 4.09, 5.389], [10.39, 8.672, 8.293], [1.654, 0.853, 11.008], [9.135, 9.289, 11.594], [7.212, 2.643, 11.12], [8.587, 0.172, 10.882], [9.49, 4.866, 11.134], [1.323, 4.971, 5.764], [8.034, 4.657, 5.486], [4.728, 7.453, 5.91], [4.507, 6.543, 8.364], [7.152, 0.854, 8.611], [3.943, 8.838, 6.206], [3.756, 4.552, 14.613], [4.949, 4.838, 6.212], [9.927, 4.809, 9.587], [9.481, 3.463, 7.31], [6.614, 1.457, 5.414], [8.233, 0.871, 7.392], [0.058, 4.29, 5.024], [7.599, 10.2, 9.661], [2.68, 3.095, 12.263], [3.934, 7.907, 9.044], [1.112, 4.947, 7.392], [1.286, 8.006, 5.744], [8.24, 3.895, 11.402], [3.688, 2.096, 10.058], [4.82, 10.1, 5.779], [6.773, 6.34, 7.177], [5.787, 3.131, 11.696], [9.965, 7.802, 9.573], [9.26, 3.594, 5.693], [5.319, 1.043, 6.269], [2.722, 2.978, 9.08], [3.816, 0.754, 12.458], [2.995, 1.658, 11.462], [9.29, 6.03, 7.375], [9.034, 8.709, 5.666], [0.013, 8.662, 5.016], [8.076, 6.075, 6.293], [2.578, 8.879, 5.356], [1.52, 6.485, 5.267], [8.101, 0.973, 5.769], [7.052, 7.854, 13.648], [2.364, 7.355, 11.641], [9.857, 7.856, 11.181], [0.825, 7.854, 11.868], [3.565, 8.89, 7.785], [4.25, 2.17, 5.873], [5.622, 9.86, 13.614], [5.052, 8.753, 9.957], [6.964, 5.371, 23.277], [5.111, 3.398, 19.681], [4.252, 5.608, 23.377], [4.161, 9.62, 19.43], [3.091, 3.189, 17.26], [6.07, 10.448, 19.864], [2.628, 3.882, 20.094], [4.369, 1.706, 23.417], [8.276, 0.257, 23.419], [2.513, 6.65, 20.31], [7.645, 4.219, 20.258], [9.441, 8.814, 19.587], [7.817, 2.076, 18.619], [7.034, 7.299, 22.591], [1.47, 3.564, 21.808], [5.331, 7.321, 23.81], [0.05, 3.489, 23.396], [6.167, 9.132, 17.319], [8.558, 10.262, 18.52], [1.552, 7.072, 18.472], [0.016, 4.96, 21.28], [9.604, 1.337, 19.449], [8.377, 1.33, 21.087], [0.282, 5.44, 18.182], [9.627, 9.079, 23.212], [5.642, 5.412, 18.237], [4.034, 5.454, 19.631], [4.866, 7.603, 19.326], [6.586, 0.587, 17.975], [8.093, 8.057, 23.984], [8.379, 6.181, 21.446], [9.242, 5.108, 22.971], [5.759, 1.955, 21.984], [9.967, 3.844, 16.903], [2.783, 2.115, 22.335], [4.962, 5.395, 21.562], [0.258, 10.226, 20.027], [2.398, 5.021, 22.814], [3.047, 10.498, 23.576], [8.551, 9.012, 21.502], [6.454, 3.877, 21.829], [4.528, 0.741, 18.088], [3.319, 9.333, 21.267], [0.06, 2.518, 18.198], [10.326, 6.768, 23.457], [4.242, 8.935, 23.046], [2.658, 4.75, 16.189], [6.395, 7.257, 18.08], [4.7, 3.656, 23.891], [5.56, 0.016, 23.537], [8.087, 3.295, 22.875], [5.621, 5.939, 13.036], [4.665, 8.0, 15.144], [9.241, 5.619, 19.642], [7.0, 0.516, 15.802], [9.454, 1.8, 22.754], [9.348, 6.134, 14.97], [0.274, 0.351, 23.364], [0.903, 4.156, 15.644], [10.298, 7.683, 15.826], [6.896, 0.115, 21.911], [7.443, 6.052, 14.469], [6.816, 4.089, 14.466], [2.945, 7.349, 23.272], [1.756, 0.219, 21.843], [6.054, 2.677, 16.935], [1.362, 6.826, 22.065], [5.867, 8.77, 21.644], [1.76, 6.992, 16.094], [0.352, 1.947, 21.19], [0.904, 8.795, 22.18], [8.068, 7.257, 19.111], [2.801, 0.781, 19.976], [10.014, 0.18, 14.71], [0.997, 9.251, 15.16], [5.305, 1.983, 14.206], [3.501, 0.128, 15.073], [8.374, 4.81, 17.846], [7.793, 1.244, 11.844], [6.614, 9.032, 15.284], [2.485, 5.764, 12.008], [2.823, 8.806, 17.895], [9.138, 6.422, 11.588], [5.221, 7.782, 12.866], [5.528, 7.945, 11.046], [10.367, 8.148, 17.737], [8.697, 2.711, 15.769], [5.093, 3.952, 13.366], [6.758, 3.767, 18.485], [2.954, 8.812, 15.824], [3.059, 5.827, 17.914], [6.954, 2.36, 15.425], [3.479, 2.318, 18.946], [8.842, 9.085, 15.313], [6.948, 6.938, 16.129], [0.121, 7.219, 20.115]]}, "structure_after_r2SCAN": {"cell_angstrom": [10.5, 10.5, 29.0], "elements": "O O O Si O O Si Si O O O O O O Si O O Si Si O O O Si O O Si Si Si Si O O O Si Si O O O O O O O O O Si O Si O O O O O O Si Si Si O Si O Si O Si O O Si O Si Si O O O O O O O Hf Hf O O O Hf O O O Hf O Hf Hf O O O O Hf O Hf O O Hf O Hf O Hf O O Hf O Hf O O O O O O Hf O O O O Hf Hf Hf O O O O O Hf O Hf O O O Hf Hf Hf O O Hf O Hf O O O O O O Sn O O O O O Sn O O O Ti O O O Sn Sn Sn O Ti Sn O O O", "tags": "010101000100110001111001111100000010100001110011001100111000000011110011212111122111122221111111211112222122122221112211222111121211211221221121111111111111111111111111", "positions_angstrom": [[1.491, 1.993, 8.638], [2.116, 4.163, 9.988], [9.067, 2.102, 5.133], [4.831, 0.503, 13.722], [9.126, 8.83, 7.29], [3.472, 8.005, 12.685], [10.117, 4.784, 8.014], [3.852, 3.66, 6.302], [1.049, 8.034, 7.357], [2.747, 7.573, 10.081], [8.272, 7.332, 5.29], [5.706, 0.946, 7.86], [7.244, 2.255, 9.468], [0.592, 10.034, 8.79], [5.2, 6.271, 6.916], [8.322, 10.027, 5.095], [3.523, 3.583, 7.862], [0.795, 0.877, 9.63], [1.895, 4.304, 11.588], [0.313, 4.296, 11.945], [9.817, 1.133, 10.26], [2.605, 4.09, 5.389], [10.39, 8.672, 8.293], [1.732, 0.745, 10.965], [9.212, 9.311, 11.579], [7.283, 2.653, 11.038], [8.628, 0.183, 10.872], [9.547, 4.861, 11.122], [1.323, 4.971, 5.764], [8.034, 4.657, 5.486], [4.728, 7.453, 5.91], [4.507, 6.543, 8.364], [7.152, 0.854, 8.611], [3.943, 8.838, 6.206], [4.02, 4.557, 14.352], [4.949, 4.838, 6.212], [9.968, 4.829, 9.582], [9.481, 3.463, 7.31], [6.614, 1.457, 5.414], [8.233, 0.871, 7.392], [0.058, 4.29, 5.024], [7.624, 10.212, 9.665], [2.635, 2.995, 12.236], [3.941, 7.91, 9.042], [1.112, 4.947, 7.392], [1.286, 8.006, 5.744], [8.279, 3.913, 11.364], [3.705, 2.078, 10.023], [4.82, 10.1, 5.779], [6.773, 6.34, 7.177], [5.825, 3.132, 11.506], [10.004, 7.798, 9.584], [9.26, 3.594, 5.693], [5.319, 1.043, 6.269], [2.729, 2.974, 9.082], [3.953, 0.72, 12.364], [3.045, 1.604, 11.431], [9.29, 6.03, 7.375], [9.034, 8.709, 5.666], [0.013, 8.662, 5.016], [8.076, 6.075, 6.293], [2.578, 8.879, 5.356], [1.52, 6.485, 5.267], [8.101, 0.973, 5.769], [7.348, 7.819, 13.326], [2.436, 7.324, 11.671], [9.917, 7.859, 11.193], [0.883, 7.843, 11.889], [3.565, 8.89, 7.785], [4.25, 2.17, 5.873], [5.915, 9.839, 13.361], [5.09, 8.758, 9.905], [7.412, 5.208, 22.941], [5.549, 3.248, 19.334], [4.7, 5.445, 23.041], [4.594, 9.484, 19.099], [3.464, 3.055, 16.933], [6.514, 10.291, 19.522], [3.071, 3.74, 19.755], [4.817, 1.542, 23.08], [8.724, 0.093, 23.083], [2.962, 6.508, 19.978], [8.105, 4.056, 19.93], [9.86, 8.66, 19.252], [8.279, 1.94, 18.28], [7.482, 7.135, 22.255], [1.918, 3.401, 21.472], [5.778, 7.158, 23.474], [0.498, 3.325, 23.06], [6.634, 9.016, 16.942], [8.994, 10.113, 18.183], [1.977, 6.937, 18.163], [0.467, 4.799, 20.937], [10.058, 1.17, 19.12], [8.82, 1.167, 20.75], [0.755, 5.273, 17.841], [10.074, 8.916, 22.876], [6.104, 5.279, 17.932], [4.475, 5.304, 19.297], [5.311, 7.499, 18.956], [7.036, 0.462, 17.655], [8.541, 7.893, 23.648], [8.827, 6.018, 21.11], [9.69, 4.945, 22.635], [6.207, 1.792, 21.648], [10.378, 3.66, 16.599], [3.231, 1.952, 21.999], [5.41, 5.232, 21.226], [0.698, 10.053, 19.686], [2.846, 4.858, 22.478], [3.495, 10.334, 23.24], [8.999, 8.849, 21.166], [6.902, 3.714, 21.493], [4.977, 0.611, 17.763], [3.762, 9.184, 20.93], [0.527, 2.321, 17.846], [10.773, 6.605, 23.121], [4.69, 8.772, 22.71], [2.95, 4.644, 15.937], [6.83, 7.125, 17.727], [5.147, 3.492, 23.555], [6.008, -0.147, 23.201], [8.535, 3.132, 22.539], [5.904, 5.897, 12.826], [5.05, 7.906, 14.819], [9.683, 5.471, 19.315], [7.435, 0.43, 15.459], [9.902, 1.637, 22.417], [9.747, 6.092, 14.566], [0.722, 0.187, 23.028], [1.235, 4.034, 15.287], [10.701, 7.569, 15.495], [7.344, -0.048, 21.575], [7.852, 6.001, 14.079], [7.197, 4.036, 14.18], [3.393, 7.185, 22.936], [2.204, 0.056, 21.507], [6.499, 2.555, 16.618], [1.81, 6.663, 21.729], [6.315, 8.606, 21.307], [2.153, 6.868, 15.764], [0.794, 1.792, 20.844], [1.352, 8.632, 21.844], [8.488, 7.101, 18.773], [3.235, 0.638, 19.635], [10.466, 0.071, 14.335], [1.394, 9.147, 14.844], [5.601, 1.942, 14.0], [3.884, 0.027, 14.94], [8.823, 4.667, 17.521], [7.84, 1.278, 11.811], [7.058, 8.986, 14.941], [2.504, 5.727, 12.003], [3.228, 8.673, 17.564], [9.185, 6.414, 11.605], [5.406, 7.705, 12.789], [5.56, 7.894, 10.943], [10.764, 7.988, 17.412], [9.102, 2.605, 15.416], [5.413, 3.936, 13.237], [7.208, 3.629, 18.164], [3.322, 8.681, 15.506], [3.51, 5.728, 17.592], [7.368, 2.268, 15.091], [3.904, 2.173, 18.6], [9.263, 8.996, 14.949], [7.355, 6.804, 15.767], [0.547, 7.066, 19.781]]}, "run_times": ["melt and quench of 2 cells with the learned potential PET-MAD, 64 runs (168 atoms): 2,033 to 5,583 s each on 4 vCPUs (AMD EPYC, Intel Xeon).", "r²SCAN relaxation, 127 runs (168 atoms): 109 to 1,089 s each on 16 vCPUs (AMD EPYC, Intel Xeon).", "HSE06 single point, 3 runs (168 atoms): 490 to 1,494 s each on 16 vCPUs (AMD EPYC, Intel Xeon)."]}